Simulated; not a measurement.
{"pair": "C–W", "atomic_numbers": [6, 74], "series": ["Short-range repulsion between C and another atom", "Short-range repulsion between W and another atom"], "about": "The energy of two neutral atoms as they're pushed together, over that of the separate atoms in the same method. It sets how an ion scatters and slows in plasma etching, sputtering and implantation. Each value is that of the lowest electronic state found with the nuclei at rest. A real collision can be too fast to stay in that state, and can eject electrons, and in a solid the neighbours change the last few eV.", "method": "All-electron calculations in PySCF, spin-unrestricted, with scalar relativity (spin-free X2C), Gaussian nuclei, density fitting and no spin–orbit coupling. The basis is Dyall's uncontracted all-electron triple-zeta one, to which we added even-tempered diffuse functions, and d and f functions in its gaps. It has no counterpoise correction. Of the functionals, r²SCAN is the main one, and only ωB97M-V has a term for dispersion.", "search": "At each distance r²SCAN searched the spins and the numbers of filled σ, π, δ and φ orbitals, in the like double-zeta basis, with real orbitals and the symmetry C2v. It moved one electron at a time, tried the neighbouring distances' configurations and orbitals, and tried opposite spins on the two atoms. The other methods ranked up to twelve of its configurations within 2 eV of its lowest, in that basis. Its own lowest few and each of theirs were then run in the triple-zeta basis, where each method gives its lowest. They all start from r²SCAN's orbitals, so they can miss a state that it puts higher or lacks, as where Hartree–Fock would part the two spins further, or slide into another of the same symmetry. No solution's stability was tested, so one may be a saddle point, and too high. For each free atom, up to eight within 2 eV were run in every method. A d-block atom was also run from every high-spin filling of its s and d orbitals, and of their hybrids. Under about 100 eV, Hartree–Fock then made a like search of its own for the pair, and gives the lower of its two results. MP2 and CCSD(T) weren't run on that search's states.", "correlated_methods": "CCSD(T) is unrestricted MP2 in the triple-zeta basis, plus the difference between CCSD(T) and MP2 in the double-zeta one, without its highest empty orbitals. For the pair it's the lowest over the configurations that are lowest in r²SCAN, ωB97M-V or MP2. A run with an amplitude over 0.6 has broken down, and isn't counted, for the pair or for an atom. CCSD(T) also needs the same Hartree–Fock determinant in both bases. So under 100 eV it isn't given where a jump in the difference between their MP2 correlation energies suggests otherwise, as at about 0.2% of points. MP2 and CCSD(T) correlate the outer 32 of the 80 electrons, and are given only at distances where a gap still lies between those and the rest. In MP2 tests of four heavy pairs that freeze shallow shells, that raised the repulsion by up to 4% at 20 to 110 eV, and by up to 16% at a few eV.", "formulas": "ZBL, Kr–C and Molière aren't calculations of this pair. They're the general screened Coulomb formulas that simulators of sputtering and implantation use, with the last two on Firsov's screening length, as in SDTrimSP's manual (Mutzke et al., report IPP 2019-02).", "numerical_checks": "A sample of 89 pairs was searched again, about twice as widely. Atoms with open d shells are the hardest to search, and there is one such atom in 39 of those pairs, and two in 14. Of the sample's 1845 distances, the second search was over 0.05 eV lower at 5 (at worst by 0.08 eV, for Mg–La at 2.2 Å, or 4% of its energy of 2.11 eV), and the first at 4 (at worst by 0.12 eV, for Br–Zr at 2 Å, or 7.1% of its energy of -1.67 eV). At 24 test geometries of 12 pairs, a much finer grid, exact integrals on the same density, and dropping fewer nearly dependent functions each moved r²SCAN's repulsion by at most 0.004 eV, and at most 0.7%.", "lab_check": "This sort of pair hasn't been checked against measurements, which we have only for pairs of noble gases. Pairs of noble gases missed our check against 26 curves of 14 pairs, which were fitted to the scattering of fast beams between 1954 and 1974, and mostly come from one review (Leonas, Sov. Phys. Usp. 15, 266 (1973)). At the middles of those curves, from 0.4 to 78 eV, r²SCAN's closest approach is off by a mean 5.4% (the mark was 5%, the signed mean is +3.7% and the worst 13%), CCSD(T)'s by 5.4% and the ZBL formula's by 9.7%. In its changes between pairs, of a mean 0.61 Å, r²SCAN is off by 21% (the mark was a third), with the right sign in 219 of the 222 over 0.1 Å.", "doubts": ["All the methods lack spin–orbit coupling, which is strong in W. In rough tests of six pairs with W, Pt, Pb or Bi (smeared r²SCAN without spin, in the double-zeta basis), it raised the repulsion by 8 to 48% at 2 to 5 eV, and moved it by up to 5% near 35 eV, and by at most 0.6% over 200 eV. So the last few eV are probably too low, and the free atom's spin needn't be the real one's."], "free_atoms_in_r²SCAN": {"C": {"spin": 2, "highest_filled_level_eV": -6.57}, "W": {"spin": 6, "highest_filled_level_eV": -4.3}}, "energies_eV": [{"distance_Å": 0.2, "r²SCAN": 7058.3, "LDA": 7052.5, "PBE0": 7056.9, "ωB97M-V": 7057.5, "Hartree–Fock": 7056.2, "MP2": 7054.5, "CCSD(T)": 7054.9, "ZBL": 8002.8, "Kr–C": 7503.7, "Molière": 7311.0}, {"distance_Å": 0.25, "r²SCAN": 4297.5, "LDA": 4291.8, "PBE0": 4296.8, "ωB97M-V": 4297.7, "Hartree–Fock": 4297.5, "MP2": 4295.4, "CCSD(T)": 4295.9, "ZBL": 4943.4, "Kr–C": 4637.6, "Molière": 4631.6}, {"distance_Å": 0.3, "r²SCAN": 2800.3, "LDA": 2794.5, "PBE0": 2800.2, "ωB97M-V": 2801.3, "Hartree–Fock": 2803.5, "MP2": 2799.7, "CCSD(T)": 2800.7, "ZBL": 3231.4, "Kr–C": 3033.9, "Molière": 3134.6}, {"distance_Å": 0.35, "r²SCAN": 1889.9, "LDA": 1884.2, "PBE0": 1890.1, "ωB97M-V": 1890.9, "Hartree–Fock": 1894.8, "MP2": 1888.7, "CCSD(T)": 1890.2, "ZBL": 2202.8, "Kr–C": 2066.7, "Molière": 2220.4}, {"distance_Å": 0.4, "r²SCAN": 1307.1, "LDA": 1301.8, "PBE0": 1307.2, "ωB97M-V": 1307.7, "Hartree–Fock": 1312.1, "MP2": 1304.9, "CCSD(T)": 1306.8, "ZBL": 1551.8, "Kr–C": 1451.8, "Molière": 1624.2}, {"distance_Å": 0.45, "r²SCAN": 927.4, "LDA": 922.5, "PBE0": 927.6, "ωB97M-V": 927.8, "Hartree–Fock": 932.4, "MP2": 925.0, "CCSD(T)": 926.9, "ZBL": 1122.5, "Kr–C": 1045.4, "Molière": 1216.0}, {"distance_Å": 0.5, "r²SCAN": 674.2, "LDA": 669.5, "PBE0": 674.3, "ωB97M-V": 674.5, "Hartree–Fock": 679.1, "MP2": 671.9, "CCSD(T)": 673.7, "ZBL": 829.8, "Kr–C": 768.4, "Molière": 926.2}, {"distance_Å": 0.6, "r²SCAN": 374.6, "LDA": 370.1, "PBE0": 374.6, "ωB97M-V": 374.6, "Hartree–Fock": 379.0, "MP2": 372.8, "CCSD(T)": 374.4, "ZBL": 477.3, "Kr–C": 436.1, "Molière": 557.2}, {"distance_Å": 0.7, "r²SCAN": 213.5, "LDA": 209.9, "PBE0": 213.5, "ωB97M-V": 213.7, "Hartree–Fock": 217.8, "MP2": 212.6, "CCSD(T)": 213.7, "ZBL": 289.2, "Kr–C": 260.7, "Molière": 346.5}, {"distance_Å": 0.8, "r²SCAN": 122.9, "LDA": 119.7, "PBE0": 122.9, "ωB97M-V": 122.9, "Hartree–Fock": 126.4, "MP2": 122.3, "CCSD(T)": 123.1, "ZBL": 182.2, "Kr–C": 162.0, "Molière": 220.4}, {"distance_Å": 0.9, "r²SCAN": 69.87, "LDA": 67.46, "PBE0": 69.85, "ωB97M-V": 69.95, "Hartree–Fock": 73.07, "MP2": 69.19, "CCSD(T)": 70.07, "ZBL": 118.2, "Kr–C": 103.7, "Molière": 142.5}, {"distance_Å": 1.0, "r²SCAN": 39.12, "LDA": 36.64, "PBE0": 38.99, "ωB97M-V": 38.81, "Hartree–Fock": 42.58, "MP2": 38.39, "CCSD(T)": 39.32, "ZBL": 78.56, "Kr–C": 67.85, "Molière": 93.34}, {"distance_Å": 1.1, "r²SCAN": 20.71, "LDA": 18.35, "PBE0": 20.53, "ωB97M-V": 20.28, "Hartree–Fock": 24.47, "MP2": 19.89, "CCSD(T)": 20.81, "ZBL": 53.3, "Kr–C": 45.19, "Molière": 61.75}, {"distance_Å": 1.2, "r²SCAN": 9.462, "LDA": 7.198, "PBE0": 9.299, "ωB97M-V": 9.027, "Hartree–Fock": 13.22, "MP2": 8.767, "CCSD(T)": 9.445, "ZBL": 36.81, "Kr–C": 30.5, "Molière": 41.2}, {"distance_Å": 1.3, "r²SCAN": 2.56, "LDA": 0.411, "PBE0": 2.447, "ωB97M-V": 2.214, "Hartree–Fock": 6.563, "MP2": 1.841, "CCSD(T)": 2.545, "ZBL": 25.83, "Kr–C": 20.81, "Molière": 27.68}, {"distance_Å": 1.4, "r²SCAN": -1.504, "LDA": -3.595, "PBE0": -1.558, "ωB97M-V": -1.743, "Hartree–Fock": 2.767, "MP2": -2.298, "CCSD(T)": -1.54, "ZBL": 18.39, "Kr–C": 14.32, "Molière": 18.7}, {"distance_Å": 1.5, "r²SCAN": -3.729, "LDA": -5.766, "PBE0": -3.72, "ωB97M-V": -3.848, "Hartree–Fock": 0.784, "MP2": -4.566, "CCSD(T)": -3.797, "ZBL": 13.27, "Kr–C": 9.916, "Molière": 12.71}], "closest_approach": {"about": "The turning point of a head-on collision with that energy in the centre-of-mass frame, by interpolating each method's energies.", "values": [{"energy_eV": 1, "distance_Å": {"r²SCAN": 1.332, "LDA": 1.289, "PBE0": 1.33, "ωB97M-V": 1.325, "Hartree–Fock": 1.483, "MP2": 1.316, "CCSD(T)": 1.332, "ZBL": 2.442, "Kr–C": 2.154, "Molière": 2.182}, "formulas'_errors_in_%_of_r²SCAN's_distance": {"ZBL": 83.3, "Kr–C": 61.7, "Molière": 63.8}, "of_the_methods_but_Hartree–Fock": {"spread_in_%_of_r²SCAN's_distance": 3.2, "against_ZBL": "all stop the atoms closer together"}}, {"energy_eV": 3, "distance_Å": {"r²SCAN": 1.292, "LDA": 1.256, "PBE0": 1.29, "ωB97M-V": 1.285, "Hartree–Fock": 1.392, "MP2": 1.279, "CCSD(T)": 1.292, "ZBL": 2.009, "Kr–C": 1.835, "Molière": 1.883}, "formulas'_errors_in_%_of_r²SCAN's_distance": {"ZBL": 55.5, "Kr–C": 42.1, "Molière": 45.8}, "of_the_methods_but_Hartree–Fock": {"spread_in_%_of_r²SCAN's_distance": 2.8, "against_ZBL": "all stop the atoms closer together"}}, {"energy_eV": 10, "distance_Å": {"r²SCAN": 1.194, "LDA": 1.17, "PBE0": 1.192, "ωB97M-V": 1.189, "Hartree–Fock": 1.242, "MP2": 1.186, "CCSD(T)": 1.194, "ZBL": 1.59, "Kr–C": 1.498, "Molière": 1.563}, "formulas'_errors_in_%_of_r²SCAN's_distance": {"ZBL": 33.2, "Kr–C": 25.4, "Molière": 30.9}, "of_the_methods_but_Hartree–Fock": {"spread_in_%_of_r²SCAN's_distance": 2.0, "against_ZBL": "all stop the atoms closer together"}}, {"energy_eV": 30, "distance_Å": {"r²SCAN": 1.043, "LDA": 1.031, "PBE0": 1.043, "ωB97M-V": 1.041, "Hartree–Fock": 1.064, "MP2": 1.039, "CCSD(T)": 1.044, "ZBL": 1.257, "Kr–C": 1.204, "Molière": 1.28}, "formulas'_errors_in_%_of_r²SCAN's_distance": {"ZBL": 20.5, "Kr–C": 15.4, "Molière": 22.6}, "of_the_methods_but_Hartree–Fock": {"spread_in_%_of_r²SCAN's_distance": 1.3, "against_ZBL": "all stop the atoms closer together"}}, {"energy_eV": 100, "distance_Å": {"r²SCAN": 0.837, "LDA": 0.832, "PBE0": 0.837, "ωB97M-V": 0.837, "Hartree–Fock": 0.843, "MP2": 0.836, "CCSD(T)": 0.837, "ZBL": 0.94, "Kr–C": 0.908, "Molière": 0.984}, "formulas'_errors_in_%_of_r²SCAN's_distance": {"ZBL": 12.4, "Kr–C": 8.5, "Molière": 17.5}, "of_the_methods_but_Hartree–Fock": {"spread_in_%_of_r²SCAN's_distance": 0.6, "against_ZBL": "all stop the atoms closer together"}}, {"energy_eV": 300, "distance_Å": {"r²SCAN": 0.639, "LDA": 0.637, "PBE0": 0.639, "ωB97M-V": 0.639, "Hartree–Fock": 0.642, "MP2": 0.638, "CCSD(T)": 0.639, "ZBL": 0.692, "Kr–C": 0.672, "Molière": 0.731}, "formulas'_errors_in_%_of_r²SCAN's_distance": {"ZBL": 8.3, "Kr–C": 5.1, "Molière": 14.4}, "of_the_methods_but_Hartree–Fock": {"spread_in_%_of_r²SCAN's_distance": 0.4, "against_ZBL": "all stop the atoms closer together"}}, {"energy_eV": 1000, "distance_Å": {"r²SCAN": 0.4387, "LDA": 0.438, "PBE0": 0.4387, "ωB97M-V": 0.4388, "Hartree–Fock": 0.4394, "MP2": 0.4383, "CCSD(T)": 0.4386, "ZBL": 0.4687, "Kr–C": 0.457, "Molière": 0.4856}, "formulas'_errors_in_%_of_r²SCAN's_distance": {"ZBL": 6.8, "Kr–C": 4.2, "Molière": 10.7}, "of_the_methods_but_Hartree–Fock": {"spread_in_%_of_r²SCAN's_distance": 0.2, "against_ZBL": "all stop the atoms closer together"}}, {"energy_eV": 3000, "distance_Å": {"r²SCAN": 0.2916, "LDA": 0.2914, "PBE0": 0.2916, "ωB97M-V": 0.2916, "Hartree–Fock": 0.2917, "MP2": 0.2916, "CCSD(T)": 0.2916, "ZBL": 0.3093, "Kr–C": 0.3014, "Molière": 0.3061}, "formulas'_errors_in_%_of_r²SCAN's_distance": {"ZBL": 6.1, "Kr–C": 3.4, "Molière": 5.0}, "of_the_methods_but_Hartree–Fock": {"spread_in_%_of_r²SCAN's_distance": 0.1, "against_ZBL": "all stop the atoms closer together"}}]}, "momentum_transfer_cross_section": {"about": "The classical scattering integral of 1 − cos θ over the impact area, at that energy in the centre-of-mass frame, by our own quadrature. A calculated curve counts only where it's positive, so the pair's attraction is left out. The nuclear stopping is the energy that the moving atom loses to one at rest, integrated over the impact area, and so is that area times half its loss in a head-on collision. It's for the elements' mean masses, and leaves out electronic stopping.", "values": [{"energy_eV": 100, "area_Å²": {"r²SCAN": 2.57, "LDA": 2.54, "PBE0": 2.57, "ωB97M-V": 2.57, "MP2": 2.56, "CCSD(T)": 2.58, "ZBL": 3.33, "Kr–C": 3.1, "Molière": 3.6}, "formulas'_errors_in_%_of_r²SCAN's_area": {"ZBL": 29.5, "Kr–C": 20.6, "Molière": 39.7}, "nuclear_stopping": {"C on W": {"energy_in_the_laboratory_eV": 107, "eV_Å²": {"r²SCAN": 31.6, "ZBL": 40.9}}, "W on C": {"energy_in_the_laboratory_eV": 1631, "eV_Å²": {"r²SCAN": 483.0, "ZBL": 626.0}}}}, {"energy_eV": 300, "area_Å²": {"r²SCAN": 1.57, "LDA": 1.56, "PBE0": 1.57, "ωB97M-V": 1.58, "MP2": 1.57, "CCSD(T)": 1.58, "ZBL": 1.87, "Kr–C": 1.76, "Molière": 2.09}, "formulas'_errors_in_%_of_r²SCAN's_area": {"ZBL": 18.9, "Kr–C": 11.7, "Molière": 32.5}, "nuclear_stopping": {"C on W": {"energy_in_the_laboratory_eV": 320, "eV_Å²": {"r²SCAN": 57.9, "ZBL": 68.9}}, "W on C": {"energy_in_the_laboratory_eV": 4892, "eV_Å²": {"r²SCAN": 887.0, "ZBL": 1050.0}}}}, {"energy_eV": 1000, "area_Å²": {"r²SCAN": 0.787, "LDA": 0.784, "PBE0": 0.787, "ωB97M-V": 0.788, "MP2": 0.786, "CCSD(T)": 0.787, "ZBL": 0.9, "Kr–C": 0.853, "Molière": 0.992}, "formulas'_errors_in_%_of_r²SCAN's_area": {"ZBL": 14.3, "Kr–C": 8.4, "Molière": 26.0}, "nuclear_stopping": {"C on W": {"energy_in_the_laboratory_eV": 1065, "eV_Å²": {"r²SCAN": 96.6, "ZBL": 110.0}}, "W on C": {"energy_in_the_laboratory_eV": 16306, "eV_Å²": {"r²SCAN": 1480.0, "ZBL": 1690.0}}}}, {"energy_eV": 3000, "area_Å²": {"r²SCAN": 0.369, "LDA": 0.368, "PBE0": 0.369, "ωB97M-V": 0.369, "MP2": 0.369, "CCSD(T)": 0.369, "ZBL": 0.415, "Kr–C": 0.395, "Molière": 0.427}, "formulas'_errors_in_%_of_r²SCAN's_area": {"ZBL": 12.5, "Kr–C": 7.0, "Molière": 15.9}, "nuclear_stopping": {"C on W": {"energy_in_the_laboratory_eV": 3196, "eV_Å²": {"r²SCAN": 136.0, "ZBL": 153.0}}, "W on C": {"energy_in_the_laboratory_eV": 48918, "eV_Å²": {"r²SCAN": 2080.0, "ZBL": 2340.0}}}}]}, "electronic_states": {"about": "In r²SCAN. The screening is the energy as a share of the bare nuclei's repulsion. The spin is the excess of electrons with one spin over those with the other, or 2S. Where S² is well over S(S + 1), the determinant mixes several spin states, and its spin needn't be the true ground state's. Other methods' spins are given where their lowest configuration's differs. A dipole is positive if the second atom's end is. The next configuration's energy is over the lowest's, and is given only where one that was run lies within 1 eV. It has to differ in its numbers of σ, π, δ or φ electrons, or of doubly filled orbitals.", "values": [{"distance_Å": 0.2, "screening": 0.221, "electrons": "28 σ, 32 π, 16 δ, 4 φ", "spin": 0, "S²": 0.0, "highest_filled_level_eV": -6.32, "dipole_D": 1.2, "starts_tried": 4}, {"distance_Å": 0.25, "screening": 0.168, "electrons": "28 σ, 32 π, 16 δ, 4 φ", "spin": 0, "S²": 0.0, "highest_filled_level_eV": -6.61, "dipole_D": 1.39, "starts_tried": 5}, {"distance_Å": 0.3, "screening": 0.131, "electrons": "28 σ, 32 π, 16 δ, 4 φ", "spin": 0, "S²": 0.0, "highest_filled_level_eV": -6.03, "dipole_D": 1.47, "starts_tried": 5}, {"distance_Å": 0.35, "screening": 0.103, "electrons": "28 σ, 32 π, 16 δ, 4 φ", "spin": 0, "S²": 0.0, "highest_filled_level_eV": -4.85, "dipole_D": 1.23, "starts_tried": 8}, {"distance_Å": 0.4, "screening": 0.0818, "electrons": "28 σ, 32 π, 16 δ, 4 φ", "spin": 0, "S²": 0.0, "highest_filled_level_eV": -3.89, "dipole_D": 0.86, "starts_tried": 13}, {"distance_Å": 0.45, "screening": 0.0653, "electrons": "28 σ, 32 π, 16 δ, 4 φ", "spin": 0, "S²": 0.0, "highest_filled_level_eV": -3.29, "dipole_D": 0.74, "starts_tried": 13}, {"distance_Å": 0.5, "screening": 0.0527, "electrons": "28 σ, 32 π, 16 δ, 4 φ", "spin": 0, "S²": 0.0, "highest_filled_level_eV": -2.91, "dipole_D": 0.86, "spin_in_other_methods": {"Hartree–Fock": 2}, "next_configuration_eV": 0.67, "starts_tried": 13}, {"distance_Å": 0.6, "screening": 0.0352, "electrons": "29 σ, 32 π, 15 δ, 4 φ", "spin": 2, "S²": 2.0, "highest_filled_level_eV": -3.69, "dipole_D": -1.0, "spin_in_other_methods": {"LDA": 0, "PBE0": 0, "ωB97M-V": 0, "MP2": 0, "CCSD(T)": 0}, "next_configuration_eV": 0.12, "starts_tried": 19}, {"distance_Å": 0.7, "screening": 0.0234, "electrons": "29 σ, 32 π, 15 δ, 4 φ", "spin": 2, "S²": 2.0, "highest_filled_level_eV": -3.89, "dipole_D": -0.43, "spin_in_other_methods": {"LDA": 0, "MP2": 0}, "next_configuration_eV": 0.69, "starts_tried": 18}, {"distance_Å": 0.8, "screening": 0.0154, "electrons": "29 σ, 32 π, 15 δ, 4 φ", "spin": 2, "S²": 2.0, "highest_filled_level_eV": -3.49, "dipole_D": 1.13, "spin_in_other_methods": {"Hartree–Fock": 4, "MP2": 4}, "next_configuration_eV": 0.08, "starts_tried": 19}, {"distance_Å": 0.9, "screening": 0.00984, "electrons": "30 σ, 32 π, 14 δ, 4 φ", "spin": 4, "S²": 6.01, "highest_filled_level_eV": -4.05, "dipole_D": -1.17, "starts_tried": 21}, {"distance_Å": 1.0, "screening": 0.00612, "electrons": "30 σ, 32 π, 14 δ, 4 φ", "spin": 2, "S²": 2.48, "highest_filled_level_eV": -3.97, "dipole_D": 1.33, "spin_in_other_methods": {"Hartree–Fock": 4}, "next_configuration_eV": 0.32, "starts_tried": 18}, {"distance_Å": 1.1, "screening": 0.00356, "electrons": "30 σ, 32 π, 14 δ, 4 φ", "spin": 2, "S²": 2.32, "highest_filled_level_eV": -3.6, "dipole_D": 2.27, "next_configuration_eV": 0.2, "starts_tried": 18}, {"distance_Å": 1.2, "screening": 0.00178, "electrons": "31 σ, 32 π, 13 δ, 4 φ", "spin": 2, "S²": 2.02, "highest_filled_level_eV": -4.52, "dipole_D": 1.23, "next_configuration_eV": 0.17, "starts_tried": 39}, {"distance_Å": 1.3, "screening": 0.000521, "electrons": "31 σ, 32 π, 13 δ, 4 φ", "spin": 2, "S²": 2.01, "highest_filled_level_eV": -4.88, "dipole_D": 1.92, "next_configuration_eV": 0.34, "starts_tried": 39}, {"distance_Å": 1.4, "screening": -0.000329, "electrons": "31 σ, 32 π, 13 δ, 4 φ", "spin": 2, "S²": 2.01, "highest_filled_level_eV": -5.15, "dipole_D": 2.71, "next_configuration_eV": 0.31, "starts_tried": 39}, {"distance_Å": 1.5, "screening": -0.000875, "electrons": "31 σ, 32 π, 13 δ, 4 φ", "spin": 2, "S²": 2.02, "highest_filled_level_eV": -5.35, "dipole_D": 3.35, "next_configuration_eV": 0.27, "starts_tried": 35}]}, "convergence_with_the_basis": [{"distance_Å": 0.3, "r²SCAN_eV": {"double_zeta": 2818.1, "triple_zeta": 2800.3, "quadruple_zeta": 2798.4}, "triple_over_quadruple_in_%": 0.1}, {"distance_Å": 0.6, "r²SCAN_eV": {"double_zeta": 380.7, "triple_zeta": 374.6, "quadruple_zeta": 373.9}, "triple_over_quadruple_in_%": 0.2}, {"distance_Å": 1.0, "r²SCAN_eV": {"double_zeta": 40.37, "triple_zeta": 39.12, "quadruple_zeta": 38.82}, "triple_over_quadruple_in_%": 0.8}, {"distance_Å": 1.3, "r²SCAN_eV": {"double_zeta": 2.944, "triple_zeta": 2.56, "quadruple_zeta": 2.483}, "triple_over_quadruple_in_%": 3.1}], "against_VASP": {"about": "How close VASP's PAW files can come. These are other runs than those above: r²SCAN without spin and with Fermi smearing of 0.3 eV, for the pair and its atoms, so that both codes treat spin and occupations alike. The values are free energies. VASP had its PBE-made files, a cubic box of 11 Å and the stated cutoff. Its error is against PySCF with all electrons, and includes those of its frozen cores, its overlapping spheres, its cutoff and its box, and that of PySCF's basis. The box's reached 3.5% in tests with Cs, at 3 eV. VASP's error is given as a percentage only where the all-electron repulsion is over 3 eV. A null is a run that didn't converge or finish, as VASP's may not where its spheres overlap far.", "values": [{"distance_Å": 0.8, "all_electrons_eV": 119.5, "VASP_eV": {"C and W at 400 eV": 76.32, "C and W_sv at 400 eV": 126.7, "C_h_GW and W_sv_GW at 900 eV": 114.2}, "error_in_%": {"C and W at 400 eV": -36.1, "C and W_sv at 400 eV": 6.0, "C_h_GW and W_sv_GW at 900 eV": -4.5}}, {"distance_Å": 0.9, "all_electrons_eV": 67.25, "VASP_eV": {"C and W at 400 eV": 47.8, "C and W_sv at 400 eV": 74.36, "C_h_GW and W_sv_GW at 900 eV": 65.45}, "error_in_%": {"C and W at 400 eV": -28.9, "C and W_sv at 400 eV": 10.6, "C_h_GW and W_sv_GW at 900 eV": -2.7}}, {"distance_Å": 1.0, "all_electrons_eV": 35.89, "VASP_eV": {"C and W at 400 eV": 28.07, "C and W_sv at 400 eV": 41.51, "C_h_GW and W_sv_GW at 900 eV": 35.66}, "error_in_%": {"C and W at 400 eV": -21.8, "C and W_sv at 400 eV": 15.6, "C_h_GW and W_sv_GW at 900 eV": -0.7}}, {"distance_Å": 1.1, "all_electrons_eV": 17.23, "VASP_eV": {"C and W at 400 eV": 14.72, "C and W_sv at 400 eV": 20.93, "C_h_GW and W_sv_GW at 900 eV": 17.4}, "error_in_%": {"C and W at 400 eV": -14.6, "C and W_sv at 400 eV": 21.5, "C_h_GW and W_sv_GW at 900 eV": 1.0}}, {"distance_Å": 1.2, "all_electrons_eV": 5.979, "VASP_eV": {"C and W at 400 eV": 5.633, "C and W_sv at 400 eV": 8.062, "C_h_GW and W_sv_GW at 900 eV": 6.148}, "error_in_%": {"C and W at 400 eV": -5.8, "C and W_sv at 400 eV": 34.8, "C_h_GW and W_sv_GW at 900 eV": 2.8}}, {"distance_Å": 1.3, "all_electrons_eV": -0.827, "VASP_eV": {"C and W at 400 eV": -0.539, "C and W_sv at 400 eV": 0.176, "C_h_GW and W_sv_GW at 900 eV": -0.727}}, {"distance_Å": 1.4, "all_electrons_eV": -4.836, "VASP_eV": {"C and W at 400 eV": -4.524, "C and W_sv at 400 eV": -4.406, "C_h_GW and W_sv_GW at 900 eV": -4.783}}, {"distance_Å": 1.5, "all_electrons_eV": -7.023, "VASP_eV": {"C and W at 400 eV": -6.817, "C and W_sv at 400 eV": -6.837, "C_h_GW and W_sv_GW at 900 eV": -6.99}}, {"distance_Å": 1.6, "all_electrons_eV": -8.017, "VASP_eV": {"C and W at 400 eV": -7.887, "C and W_sv at 400 eV": -7.917, "C_h_GW and W_sv_GW at 900 eV": -7.991}}, {"distance_Å": 1.8, "all_electrons_eV": -8.036, "VASP_eV": {"C and W at 400 eV": -7.963, "C and W_sv at 400 eV": -7.978, "C_h_GW and W_sv_GW at 900 eV": -8.012}}, {"distance_Å": 2.0, "all_electrons_eV": -6.978, "VASP_eV": {"C and W at 400 eV": -6.923, "C and W_sv at 400 eV": -6.941, "C_h_GW and W_sv_GW at 900 eV": -6.959}}]}, "run_times": ["a free atom's levels in PySCF, in r²SCAN and then Hartree–Fock, to choose its frozen core, 2 runs (1 atoms): 2 to 18 s each on 16 vCPUs (AMD EPYC).", "all-electron runs of a free atom in PySCF: a search of its configurations in r²SCAN, and then LDA, PBE0, ωB97M-V, Hartree–Fock, MP2 and CCSD(T), 2 runs (1 atoms): 6 to 309 s each on 16 vCPUs (AMD EPYC).", "all-electron runs of the pair at each distance in PySCF: a search of its configurations in r²SCAN, and then LDA, PBE0, ωB97M-V, Hartree–Fock, MP2 and CCSD(T) (2 atoms): 2,785 s on 32 vCPUs (AMD EPYC).", "a search of the pair's configurations, in all-electron Hartree–Fock in PySCF (2 atoms): 1,247 s on 16 vCPUs (AMD EPYC).", "all-electron runs of a free atom in PySCF, from each high-spin filling of its s and d orbitals: r²SCAN, LDA, PBE0, ωB97M-V, Hartree–Fock, MP2 and CCSD(T) (1 atoms): 292 s on 16 vCPUs (Intel Xeon).", "all-electron r²SCAN single points without spin in PySCF, of the pair and its atoms (2 atoms): 149 s on 16 vCPUs (AMD EPYC)."]}